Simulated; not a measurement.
{"formula": "MgSi2B12", "space_group": "Pnma", "property": "point defect", "of": {"defect": "Ga on Si's site", "site": ["Si", "4c", 0.0817, 0.25, 0.8679]}, "method": {"name": "r²SCAN supercell at one k-point, searched from several starting structures in PBEsol, corrected for its size, and set against HSE06's band edges", "program": "VASP 6.6.1, with our DFT code for the band edges and the permittivity, and pydefect 0.10.1 for the correction", "known_error": "Twenty-four acceptors' levels were 0.26 eV from measured ones on average, and mostly too deep; formation energies were 0.5 eV off for Schottky and Frenkel pairs, nearly all in halides, and a like calculation of neutral oxygen vacancies was 0.8 eV off."}, "notes": ["The remaining notes are on the crystal's structure and ground state.", "The gap in r²SCAN is typically 20 to 30% too narrow, by our tests."], "caution": "Some of these results are doubtful; see the notes after them.", "values": {"host_band_gap_eV": 2.64, "stable_charges": [0, -1], "transition_levels": [{"charges": "0/-1", "above_valence_band_eV": 1.17, "below_conduction_band_eV": 1.47}], "formation_energy_with_fermi_level_at_valence_band_top_eV": {"+1": 1.76, "0": 1.49, "-1": 2.66}, "formation_energy_with_fermi_level_in_mid_gap_eV": 1.34, "growth_for_these_energies": {"favours_the_defect": "most", "chemical_potentials_from_elements_at_0_K_eV": {"Ga": 0.0, "Si": -0.33}, "in_equilibrium_with": ["elemental Ga", "solid MgB₇ from the Materials Project", "solid Mg₂B₂₅ (structure by analogy)"]}, "unpaired_electrons": {"0": 1, "-1": 0}, "capture_of_a_carrier": {"charge_before": 0, "captures": "electron", "zero_phonon_line_eV": 1.47, "relaxation_energy_eV": 0.33, "mean_phonon_energy_meV": 69, "huang_rhys_factor": 4.7, "classical_barrier_to_nonradiative_capture_eV": 0.99, "emission_peak_if_radiative_eV": 1.14, "emission_width_at_300_K_eV": 0.38}}, "structure": {"cell": {"a": 11.003, "b": 6.113, "c": 8.377}, "sites": [["Mg", "4c", 0.0709, 0.25, 0.1589], ["Si", "4c", 0.0817, 0.25, 0.8679], ["Si", "4c", 0.4155, 0.25, 0.1012], ["B", "4c", 0.1007, 0.25, 0.4454], ["B", "4c", 0.1534, 0.25, 0.6487], ["B", "4c", 0.3526, 0.25, 0.3454], ["B", "4c", 0.403, 0.25, 0.5569], ["B", "8d", 0.1693, 0.5148, 0.9668], ["B", "8d", 0.1728, 0.017, 0.5301], ["B", "8d", 0.2082, 0.5919, 0.1662], ["B", "8d", 0.213, 0.091, 0.3335]], "relaxed_in": "r²SCAN", "starting_structure": "a measured one from the Crystallography Open Database"}, "ground_state": {"method": "r²SCAN", "program": "our DFT code", "energy_above_hull_meV_per_atom": 0, "magnetic_order": "none"}, "notes_on_the_results": {"notes": ["Charges from +1 to −1 were calculated, in a supercell of 120 atoms whose images lie 10.4 Å apart. There, at one mean-value k-point, away from Γ, VASP relaxed ten defect structures with PBEsol, and then, with r²SCAN, the best at each charge that the defect held. A relaxation stops, often at its first step in the second functional, once it is predicted to gain under 4 meV more in the first or 8 meV in the second, and that gain is counted. One that runs out of steps may have up to 50 meV left. The size correction (after Kumagai and Oba) uses a static permittivity of 9.2 to 11.9 by axis. Of two sites it is on the one that is lowest at a charge of −1, by 0.26 eV in PBEsol. Its other charges were started only there, and on another site its levels may differ.", "Aligned by the mean electrostatic potential, HSE06's valence-band top lies 0.44 eV below r²SCAN's, and its conduction-band bottom 0.08 eV above r²SCAN's, whose gap is 2.11 eV with the supercell's settings. Unless it is said below, a deep level stays put while those edges move, so its depth changes by that edge's shift.", "No positive state was found to be stable in the gap (though the crossing (+1/0) lies only 0.26 eV inside the valence band).", "At a charge of −1, it has 4 B at 2.00 to 2.12 Å and 1 Mg at 2.39 Å, where Si had 4 B at 2.00 to 2.06 Å and 1 Mg at 2.44 Å. At a charge of 0, with one unpaired electron and 56% of the atoms' spin on two B and one Ga, it has 4 B at 2.00 to 2.23 Å, where Si had 4 B at 2.00 to 2.06 Å.", "At a charge of 0 the defect can capture an electron from the conduction-band bottom, which frees 1.47 eV. The atoms then move, by 1.9 amu^½ Å in mass-weighted distance, and give 0.33 eV to phonons, so the emission peaks at 1.14 eV. Of that relaxation, 0.07 eV is the correction for the cell's size, mostly for the ions' polarisation beyond it. The motion and its forces are only those within the cell. By the forces that set off that motion, the phonons' mean energy is 69 meV, and so the Huang–Rhys factor is 4.7. That makes the band 0.36 eV wide at half its height in the cold, and 0.38 eV at 300 K. The two states' parabolas cross 0.99 eV up, which is the classical barrier to capture without light. Any error in HSE06's gap passes into these energies. Stiff modes rule the phonons' mean energy, so the Huang–Rhys factor is a lower bound. In our tests in GaN, this method's emission peaks were 0.15 to 0.9 eV too low.", "At a charge of +1, where it isn't stable, the last carriers may be the band's own, which only so small a cell holds near the defect. Only the nearest neighbours are listed, so longer bonds may be left out. HSE06 often makes so wide a gap too narrow, by a few tenths of an eV or, in the widest, by over 2 eV, so levels may lie further from one edge or both than is given, and one just inside the true gap may be missed. The edges' error also passes into the formation energies of charged states, and of those with a shallow or localised carrier."]}, "run_times": {"this_property": ["Our DFT code, r²SCAN single point (60 atoms, 16 k-points): 11 s on 4 vCPUs (AMD EPYC).", "Our DFT code, HSE06 single point with band energies (60 atoms, 16 k-points, bands at 4 k-points): 3.1 min on 32 vCPUs (AMD EPYC).", "Our DFT code, r²SCAN single point with band energies (60 atoms, 54 k-points, bands at 4 k-points): 25 s on 16 vCPUs (Intel Xeon).", "Our DFT code, r²SCAN DFPT Γ-point phonons, permittivity and Born charges with their ground state (60 atoms, 36 k-points, further k-points of its own for the field's response): 2.7 min on 16 vCPUs (Intel Xeon).", "pydefect, finite-size charge corrections, 11 runs: 2 to 4 s each on 4 vCPUs, summing to 30 s.", "Its runs, timed or not, include those on the perfect crystal, and any on an element, but not those behind its hull of competing phases."]}}